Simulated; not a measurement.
{"series": "Crystals in I4/mmm with 1 Zn and 2 X in the primitive cell: Hall coefficients", "what_changes": "the element X, and at times its site or the structure's type", "about": "These values are gathered from the members' own records, and the series may have further members that aren't given here. A pair of members is compared in the methods that have both. The methods disagree on it if two put it in opposite orders, each by more than any stated margin, and it's otherwise too close to tell if one is within that margin. Signs are counted likewise. A percentage is null where the mean size is within the margin. Agreement between methods doesn't show that they're right.", "quantities": [{"quantity": "the mean weak-field Hall coefficient at 295 K, for equal mean free paths, in 1e-10 m³/C", "methods_and_checks": ["Plane-wave PAW DFT, on perfect crystals at zero pressure, some of which may really be disordered, or stable only at another pressure or temperature. The main method is r²SCAN. Every method takes the main one's 0 K lattice. The transport is semiclassical, and the scattering isn't calculated: all states are assumed to have equal paths. The mean is a third of the Hall tensor's trace, and is negative for electrons. Our Hall coefficients missed their lab check, which was fixed beforehand for equal paths. In 15 nonmagnetic compounds at room temperature, two of them silicides and none an aluminide, the main method's differed from the measured ones by a median 59%, with one sign wrong, and 5 of 14 elements' signs were wrong too. For equal times the compounds' differed by 57%, with no sign wrong. With the phonons' own scattering they differed by 39%, with no sign wrong, in the 14 that gave a value. Most of the measurements are of films or were read off figures, and three doubtful ones were left out. Other studies of three of our worst misses, which we looked for only afterwards, differ from those used by up to tenfold and lie nearer to ours, so these figures may overstate our errors up to twofold."], "members": [{"member": "Ti2Zn (I4/mmm)", "note": "In HSE06 the program warned of a possible lower state, with a gap or unpaired spins, though true metals can get that warning too. None was searched for.", "r²SCAN": -0.879, "PBEsol": -0.97, "LAK": -0.675, "HSE06": -0.591}, {"member": "Zr2Zn (I4/mmm)", "note": "In HSE06 the program warned of a possible lower state, with a gap or unpaired spins, though true metals can get that warning too. None was searched for. Its lattice has imaginary harmonic phonons at 295 K in PBEsol, of up to 3.1i meV. Whether the real crystal keeps this structure wasn't calculated.", "r²SCAN": -1.52, "PBEsol": -0.759, "LAK": -3.16, "HSE06": -3.87, "r²SCAN with spin–orbit coupling": -1.59}, {"member": "Hf2Zn (I4/mmm)", "note": "In HSE06 the program warned of a possible lower state, with a gap or unpaired spins, though true metals can get that warning too. None was searched for.", "r²SCAN": -2.63, "PBEsol": -3.21, "LAK": -2.1, "HSE06": -2.22, "r²SCAN with spin–orbit coupling": -3.07}], "agreement": {"margin": 0.05, "all methods": {"on_each_member's_sign": {"agree": 3, "disagree": 0}, "on_each_pair's_order": {"agree": 1, "disagree": 2}}, "PBEsol against r²SCAN": {"on_each_member's_sign": {"agree": 3, "disagree": 0}, "on_each_pair's_order": {"agree": 2, "disagree": 1}, "mean_difference": 0.03, "mean_absolute_difference_as_percent_of_the_mean_size": 28.5, "mean_absolute_difference_in_changes_between_members_as_percent_of_their_mean_size": 76.6}, "LAK against r²SCAN": {"on_each_member's_sign": {"agree": 3, "disagree": 0}, "on_each_pair's_order": {"agree": 2, "disagree": 1}, "mean_difference": -0.302, "mean_absolute_difference_as_percent_of_the_mean_size": 47.2, "mean_absolute_difference_in_changes_between_members_as_percent_of_their_mean_size": 123.9}, "HSE06 against r²SCAN": {"on_each_member's_sign": {"agree": 3, "disagree": 0}, "on_each_pair's_order": {"agree": 2, "disagree": 1}, "mean_difference": -0.551, "mean_absolute_difference_as_percent_of_the_mean_size": 60.6, "mean_absolute_difference_in_changes_between_members_as_percent_of_their_mean_size": 157.6}, "r²SCAN with spin–orbit coupling against r²SCAN": {"on_each_member's_sign": {"agree": 2, "disagree": 0}, "on_each_pair's_order": {"agree": 1, "disagree": 0}, "mean_difference": -0.255, "mean_absolute_difference_as_percent_of_the_mean_size": 12.3, "mean_absolute_difference_in_changes_between_members_as_percent_of_their_mean_size": 33.3}}}, {"quantity": "the mean weak-field Hall coefficient at 295 K, for equal relaxation times, in 1e-10 m³/C", "methods_and_checks": ["Plane-wave PAW DFT, on perfect crystals at zero pressure, some of which may really be disordered, or stable only at another pressure or temperature. The main method is r²SCAN. Every method takes the main one's 0 K lattice. The transport is semiclassical, and the scattering isn't calculated: all states are assumed to have equal times. The mean is a third of the Hall tensor's trace, and is negative for electrons. Our Hall coefficients missed their lab check, which was fixed beforehand for equal paths. In 15 nonmagnetic compounds at room temperature, two of them silicides and none an aluminide, the main method's differed from the measured ones by a median 59%, with one sign wrong, and 5 of 14 elements' signs were wrong too. For equal times the compounds' differed by 57%, with no sign wrong. With the phonons' own scattering they differed by 39%, with no sign wrong, in the 14 that gave a value. Most of the measurements are of films or were read off figures, and three doubtful ones were left out. Other studies of three of our worst misses, which we looked for only afterwards, differ from those used by up to tenfold and lie nearer to ours, so these figures may overstate our errors up to twofold."], "members": [{"member": "Ti2Zn (I4/mmm)", "note": "In HSE06 the program warned of a possible lower state, with a gap or unpaired spins, though true metals can get that warning too. None was searched for.", "r²SCAN": -0.902, "PBEsol": -0.896, "LAK": -0.873, "HSE06": -0.968}, {"member": "Zr2Zn (I4/mmm)", "note": "In HSE06 the program warned of a possible lower state, with a gap or unpaired spins, though true metals can get that warning too. None was searched for. Its lattice has imaginary harmonic phonons at 295 K in PBEsol, of up to 3.1i meV. Whether the real crystal keeps this structure wasn't calculated.", "r²SCAN": -2.8, "PBEsol": -1.42, "LAK": -3.44, "HSE06": -3.61, "r²SCAN with spin–orbit coupling": -2.96}, {"member": "Hf2Zn (I4/mmm)", "note": "In HSE06 the program warned of a possible lower state, with a gap or unpaired spins, though true metals can get that warning too. None was searched for.", "r²SCAN": -2.85, "PBEsol": -3.53, "LAK": -2.68, "HSE06": -2.57, "r²SCAN with spin–orbit coupling": -3.14}], "agreement": {"margin": 0.05, "all methods": {"on_each_member's_sign": {"agree": 3, "disagree": 0}, "on_each_pair's_order": {"agree": 2, "disagree": 1}}, "PBEsol against r²SCAN": {"on_each_member's_sign": {"agree": 3, "disagree": 0}, "on_each_pair's_order": {"agree": 2, "disagree": 0, "too_close_to_tell": 1}, "mean_difference": 0.235, "mean_absolute_difference_as_percent_of_the_mean_size": 31.5, "mean_absolute_difference_in_changes_between_members_as_percent_of_their_mean_size": 105.7}, "LAK against r²SCAN": {"on_each_member's_sign": {"agree": 3, "disagree": 0}, "on_each_pair's_order": {"agree": 2, "disagree": 0, "too_close_to_tell": 1}, "mean_difference": -0.147, "mean_absolute_difference_as_percent_of_the_mean_size": 12.8, "mean_absolute_difference_in_changes_between_members_as_percent_of_their_mean_size": 41.6}, "HSE06 against r²SCAN": {"on_each_member's_sign": {"agree": 3, "disagree": 0}, "on_each_pair's_order": {"agree": 2, "disagree": 0, "too_close_to_tell": 1}, "mean_difference": -0.199, "mean_absolute_difference_as_percent_of_the_mean_size": 17.6, "mean_absolute_difference_in_changes_between_members_as_percent_of_their_mean_size": 56.0}, "r²SCAN with spin–orbit coupling against r²SCAN": {"on_each_member's_sign": {"agree": 2, "disagree": 0}, "on_each_pair's_order": {"agree": 0, "disagree": 0, "too_close_to_tell": 1}, "mean_difference": -0.225, "mean_absolute_difference_as_percent_of_the_mean_size": 8.0, "mean_absolute_difference_in_changes_between_members_as_percent_of_their_mean_size": 260.0}}}, {"quantity": "the mean weak-field Hall coefficient at 295 K, for the phonons' own scattering, in 1e-10 m³/C", "methods_and_checks": ["Plane-wave PAW DFT, on perfect crystals at zero pressure, some of which may really be disordered, or stable only at another pressure or temperature. The main method is r²SCAN. The linearised Boltzmann equation was solved at 295 K, at each functional's own 0 K lattice and without spin–orbit coupling, with harmonic phonons and their couplings from density-functional perturbation theory. It leaves out thermal expansion, anharmonicity, defects and all other scattering. The mean is a third of the Hall tensor's trace, and is negative for electrons. Our Hall coefficients missed their lab check, which was fixed beforehand for equal paths. In 15 nonmagnetic compounds at room temperature, two of them silicides and none an aluminide, the main method's differed from the measured ones by a median 59%, with one sign wrong, and 5 of 14 elements' signs were wrong too. For equal times the compounds' differed by 57%, with no sign wrong. With the phonons' own scattering they differed by 39%, with no sign wrong, in the 14 that gave a value. Most of the measurements are of films or were read off figures, and three doubtful ones were left out. Other studies of three of our worst misses, which we looked for only afterwards, differ from those used by up to tenfold and lie nearer to ours, so these figures may overstate our errors up to twofold."], "members": [{"member": "Ti2Zn (I4/mmm)", "note": "In HSE06 the program warned of a possible lower state, with a gap or unpaired spins, though true metals can get that warning too. None was searched for.", "r²SCAN": -1.15, "PBEsol": -1.02, "RPBE": -0.87}, {"member": "Zr2Zn (I4/mmm)", "note": "In HSE06 the program warned of a possible lower state, with a gap or unpaired spins, though true metals can get that warning too. None was searched for. Its lattice has imaginary harmonic phonons at 295 K in PBEsol, of up to 3.1i meV. Whether the real crystal keeps this structure wasn't calculated. There's no value in PBEsol.", "r²SCAN": -3.06, "RPBE": -1.73}, {"member": "Hf2Zn (I4/mmm)", "note": "In HSE06 the program warned of a possible lower state, with a gap or unpaired spins, though true metals can get that warning too. None was searched for.", "r²SCAN": -3.01, "PBEsol": -3.59, "RPBE": -2.98}], "agreement": {"margin": 0.05, "all methods": {"on_each_member's_sign": {"agree": 3, "disagree": 0}, "on_each_pair's_order": {"agree": 2, "disagree": 0, "too_close_to_tell": 1}}, "RPBE against r²SCAN": {"on_each_member's_sign": {"agree": 3, "disagree": 0}, "on_each_pair's_order": {"agree": 2, "disagree": 0, "too_close_to_tell": 1}, "mean_difference": 0.547, "mean_absolute_difference_as_percent_of_the_mean_size": 22.7, "mean_absolute_difference_in_changes_between_members_as_percent_of_their_mean_size": 68.1}, "PBEsol against r²SCAN": {"on_each_member's_sign": {"agree": 2, "disagree": 0}, "on_each_pair's_order": {"agree": 1, "disagree": 0}, "mean_difference": -0.225, "mean_absolute_difference_as_percent_of_the_mean_size": 17.1, "mean_absolute_difference_in_changes_between_members_as_percent_of_their_mean_size": 38.2}}}, {"quantity": "the transverse magnetoresistance at 295 K, in 10 T and for a path of 10 nm, in %", "methods_and_checks": ["Plane-wave PAW DFT, on perfect crystals at zero pressure, some of which may really be disordered, or stable only at another pressure or temperature. The main method is r²SCAN. Every method takes the main one's 0 K lattice. The transport is semiclassical, and the scattering isn't calculated: all states are assumed to have equal paths. It's a mean over three axes at right angles, and has no lab check."], "members": [{"member": "Ti2Zn (I4/mmm)", "note": "In HSE06 the program warned of a possible lower state, with a gap or unpaired spins, though true metals can get that warning too. None was searched for.", "r²SCAN": 0.49, "PBEsol": 0.47, "LAK": 0.54, "HSE06": 0.56}, {"member": "Zr2Zn (I4/mmm)", "note": "In HSE06 the program warned of a possible lower state, with a gap or unpaired spins, though true metals can get that warning too. None was searched for. Its lattice has imaginary harmonic phonons at 295 K in PBEsol, of up to 3.1i meV. Whether the real crystal keeps this structure wasn't calculated.", "r²SCAN": 0.93, "PBEsol": 0.82, "LAK": 0.84, "HSE06": 0.81, "r²SCAN with spin–orbit coupling": 0.87}, {"member": "Hf2Zn (I4/mmm)", "note": "In HSE06 the program warned of a possible lower state, with a gap or unpaired spins, though true metals can get that warning too. None was searched for.", "r²SCAN": 0.62, "PBEsol": 0.79, "LAK": 0.72, "HSE06": 0.69, "r²SCAN with spin–orbit coupling": 0.68}], "agreement": {"margin": 0.01, "all methods": {"on_each_member's_sign": {"agree": 3, "disagree": 0}, "on_each_pair's_order": {"agree": 3, "disagree": 0}}, "PBEsol against r²SCAN": {"on_each_member's_sign": {"agree": 3, "disagree": 0}, "on_each_pair's_order": {"agree": 3, "disagree": 0}, "mean_difference": 0.0133, "mean_absolute_difference_as_percent_of_the_mean_size": 14.7, "mean_absolute_difference_in_changes_between_members_as_percent_of_their_mean_size": 63.6}, "LAK against r²SCAN": {"on_each_member's_sign": {"agree": 3, "disagree": 0}, "on_each_pair's_order": {"agree": 3, "disagree": 0}, "mean_difference": 0.02, "mean_absolute_difference_as_percent_of_the_mean_size": 11.8, "mean_absolute_difference_in_changes_between_members_as_percent_of_their_mean_size": 43.2}, "HSE06 against r²SCAN": {"on_each_member's_sign": {"agree": 3, "disagree": 0}, "on_each_pair's_order": {"agree": 3, "disagree": 0}, "mean_difference": 0.00667, "mean_absolute_difference_as_percent_of_the_mean_size": 12.7, "mean_absolute_difference_in_changes_between_members_as_percent_of_their_mean_size": 43.2}, "r²SCAN with spin–orbit coupling against r²SCAN": {"on_each_member's_sign": {"agree": 2, "disagree": 0}, "on_each_pair's_order": {"agree": 1, "disagree": 0}, "mean_difference": 0.0, "mean_absolute_difference_as_percent_of_the_mean_size": 7.7, "mean_absolute_difference_in_changes_between_members_as_percent_of_their_mean_size": 38.7}}}]}